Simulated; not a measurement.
{"formula": "Cu2HgSnSe2S2", "space_group": "C2", "property": "electronic permittivity and Born charges", "method": {"name": "HSE06 perturbation theory, with the ions held, on the structure from r²SCAN", "program": "dft", "known_error": "In our tests of HSE06 on 19 crystals without moments, the electronic permittivity was typically 2% from the measured one, and at worst 35% too low."}, "notes": ["HSE06, or a U, can also open a gap in a crystal that is really a metal, and an insulator's response then doesn't apply to it.", "The structure's stability wasn't tested in HSE06.", "The remaining notes are on the crystal's structure and ground state.", "The ground state's two gaps alone don't show whether spin–orbit coupling has inverted the bands.", "r²SCAN puts Cu's and Ag's filled d levels too high, so such a compound's gap is typically 0.6 to 1.1 eV too narrow, and can close."], "caution": "Some of these results are doubtful; see the notes after them.", "structure": {"cell": {"a": 12.547, "b": 5.716, "c": 5.73, "beta": 116.69}, "sites": [["Cu", "4c", 0.2502, 0, 0.2793], ["Hg", "2a", 0, 0.4961, 0], ["Sn", "2b", 0, 0.0124, 0.5], ["Se", "4c", 0.1445, 0.7621, 0.8853], ["S", "4c", 0.1389, 0.2444, 0.3974]], "relaxed_in": "r²SCAN", "starting_structure": "a calculated one from the Open Quantum Materials Database"}, "values": {"electronic_permittivity": null, "refractive_index": null, "principal_refractive_indices": null, "birefringence": null, "reflectance_below_the_gap": null, "electronic_polarisability_Å3_per_formula_unit": null, "electronic_permittivity_tensor": null, "born_charges_e": null}, "ground_state": {"method": "r²SCAN", "program": "dft", "energy_above_hull_meV_per_atom": 20, "magnetic_order": "none"}, "notes_on_the_results": {"notes": ["The numbers that follow are only as calculated, and are too unsure to count as results. The response to a field didn't converge with the k-points of our usual mesh, and no finer one was run.", "Electronic permittivity ε∞, with the ions held: 8.47 along b, and from 8.69 to 9.26 in the plane of a and c, with a mean of 8.81. Well below the gap and above the vibrations, the mean gives a refractive index of 2.968, and the birefringence is 0.132.", "Born charges in e, as means over directions: Cu +1.05 (principal values +0.86, +1.12 and +1.17), Hg +2.88 (principal values +2.53, +3.06 and +3.06), Sn +3.04, Se −1.86 (principal values −2.62, −1.70 and −1.24), S −2.15 (principal values −3.12, −1.97 and −1.36).", "The crystal has no gap in r²SCAN, and a separate run found one of 0.51 eV in HSE06. Band gap in HSE06, with spin–orbit coupling: 0.48 eV, against 0.51 eV without it.", "Where the gap without exact exchange is narrow or closed, as it is here, HSE06's electronic permittivity can be far off."]}, "run_times": {"this_property": ["HSE06 single point (8 atoms, 48 k-points): 25 s on 16 vCPUs (AMD EPYC).", "HSE06 DFPT permittivity and Born charges with their ground state (8 atoms, 48 k-points): 16 min on 16 vCPUs (AMD EPYC).", "Together these used 4.5 vCPU-hours."]}}